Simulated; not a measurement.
{"formula": "AgCrS2", "space_group": "R3m", "property": "electric field gradients and quadrupole couplings", "method": {"name": "r²SCAN", "program": "dft", "known_error": "In our tests on 74 crystals, none a known magnet or with a U, 83 quadrupole couplings lay typically 10% from the measured ones, but small ones can be far off, and in four salts with nearly degenerate d orbitals Fe's Mössbauer splittings were mostly 1.6 to 3 times too large."}, "notes": ["The gradients are for atoms at rest. Vzz is the tensor's principal value of largest size. A coupling is the size of eQVzz/h, for the isotope's tabulated quadrupole moment Q (Stone, IAEA, INDC(NDS)-0833, 2021). A site's number counts its element's sites in the structure's order.", "The gradients are those of the magnetic state, whose order, uneven filling of the orbitals or slight distortion can give a site a gradient or an asymmetry that the structure's symmetry forbids. Where it makes a site's atoms differ, the largest is given. An NQR line leaves out the hyperfine field of that order, which would split it.", "The remaining notes are on the crystal's structure and ground state.", "A real form can lie above another if it is made at high pressure or temperature. DFT can also misrank two forms, as r²SCAN puts rutile above anatase, and hcp Co above bcc.", "r²SCAN can choose the wrong magnetic order, or give one to a crystal that really has none."], "caution": "The crystal's structure or ground state is in some doubt; see the notes after the results.", "structure": {"cell": {"a": 3.529, "c": 20.385}, "sites": [["Ag", "3a", 0, 0, 0], ["Cr", "3a", 0, 0, 0.1536], ["S", "3a", 0, 0, 0.4207], ["S", "3a", 0, 0, 0.8816]], "relaxed_in": "r²SCAN", "starting_structure": "a measured one from the Crystallography Open Database"}, "values": {"sites": {"Ag": {"Vzz_1e21_V_per_m2": -11.3, "asymmetry": 0.0}, "Cr": {"Vzz_1e21_V_per_m2": 1.05, "asymmetry": 0.0, "isotope": "53Cr", "quadrupole_coupling_size_MHz": 3.83, "highest_NQR_line_MHz": 1.91}, "S1": {"Vzz_1e21_V_per_m2": 1.54, "asymmetry": 0.0, "Vzz_axis": "along c", "isotope": "33S", "quadrupole_coupling_size_MHz": 2.58, "highest_NQR_line_MHz": 1.29}, "S2": {"Vzz_1e21_V_per_m2": 2.85, "asymmetry": 0.0, "Vzz_axis": "along c (towards a neighbouring Ag)", "isotope": "33S", "quadrupole_coupling_size_MHz": 4.79, "highest_NQR_line_MHz": 2.4}}}, "ground_state": {"method": "r²SCAN", "program": "dft", "energy_above_hull_meV_per_atom": 13, "magnetic_order": "antiferromagnetic"}, "notes_on_the_results": {"notes": ["By Löwdin's projections, S1's p orbital along the axis of Vzz holds 1.63 electrons, and the two across it 1.62 each on average; S2's p orbital along the axis of Vzz holds 1.58 electrons, and the two across it 1.59 each on average. These counts move charge from anions to cations, so they compare only between sites with like neighbours, and to about 0.03 electron. So small an imbalance says little about the gradient.", "The remaining notes are on the crystal's structure and ground state.", "The crystal lies 13 meV per atom above another structure of this formula, one built by analogy with a form of AuCrS₂, in space group R-3m.", "Without a U, the gap in r²SCAN of a compound with moments on an open d shell can be several times too narrow."]}, "run_times": {"this_property": ["r²SCAN single point with electric field gradients (8 atoms, 800 k-points, spin-polarised): 22 s on 16 vCPUs (Intel Xeon).", "r²SCAN single point (8 atoms, 800 k-points, spin-polarised): 49 s on 16 vCPUs (Intel Xeon).", "Together these used 19 vCPU-minutes."]}}